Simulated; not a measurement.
{"formula": "Au5Sn", "space_group": "R32", "property": "lattice thermal conductivity", "of": {"temperature_K": 300}, "method": {"name": "the phonons' Boltzmann equation with three-phonon, four-phonon and isotope scattering but none by electrons, and wave-like tunnelling between branches, on forces from r²SCAN", "program": "The DFT code, phono3py 4.13 and FourPhonon 1.3, with our own scripts for the force constants", "known_error": "In our tests near 300 K, some in PBEsol, crystals that were too anharmonic for this method or had imaginary modes came out at 0.3 to 4 times the measured value."}, "notes": ["In r²SCAN the crystal has no gap, or one of under 0.1 eV. Heat that electrons carry, which is most of a good metal's, is left out, and so is their scattering of phonons. In our test, InAs, InSb and black phosphorus, whose calculated gaps are under 0.1 eV, came within 13% of their measured conductivities. Cu, TiC and θ-TaN came within 15% of the lattice's part in published calculations that have that scattering, but W was 4 times as high. Al was about 2 to 3.5 times as high as published even without it. TiN, HfN, TaC and NbC, which were checked for their high values, were 4 to 9 times as high as published lattice parts.", "The supercells' electrons are smeared by 0.2 eV, which weakens any anomaly that comes from the Fermi surface.", "Wavevectors q are in the reciprocal axes of the conventional cell.", "The values leave out spin–orbit coupling."], "caution": "Some of these results are doubtful; see the notes after them.", "values": {"conductivity_W_per_m_K": null}, "structure": {"cell": {"a": 5.133, "c": 14.511}, "sites": [["Au", "6c", 0, 0, 0.1698], ["Au", "9d", 0.6716, 0, 0], ["Sn", "3b", 0, 0, 0.5]], "relaxed_in": "r²SCAN", "starting_structure": "a measured one from the Crystallography Open Database"}, "ground_state": {"method": "r²SCAN", "program": "dft", "energy_above_hull_meV_per_atom": 36, "magnetic_order": "none"}, "notes_on_the_results": {"notes": ["The conductivity isn't settled, since in displacements as large as thermal motion's at 300 K the cubic forces are 31.8% of the harmonic ones, and we trust force constants of the lattice at rest only up to 30%. The fitted force constants give no imaginary phonon.", "Its phonons' widths are on average 22.8% of their frequencies, counting none as over 100%, where we trust this perturbation theory only up to 8%. The solution itself came to 0.39 W/(m K), as a mean over directions. That and the figures below may be far off, and count as no values. In our tests, crystals that were too anharmonic mostly came out at 0.4 to 0.9 times their measured conductivities, but CuI at 4 times. The force constants were fitted to the forces in 186 randomly displaced supercells, without the long-range forces of Born charges, which need a gap.", "By direction, the solution came to 0.41 W/(m K) in the plane of a and b, and 0.35 along c.", "The heat capacity is 2.22 MJ/(m³ K). In displacements as large as classical thermal motion's, the cubic forces are 32% of the harmonic ones. The strongest bonds set that figure, which says little of a loosely held atom. Over all the modes, most of which carry little heat, the phonons' widths are on average 22.8% of their frequencies. Four-phonon collisions make 26% of the scattering of those that carry the heat.", "Half of the heat is carried by phonons below 25 cm⁻¹, and nine tenths below 88, in a spectrum that reaches 133. Half is carried by free paths of over 2.0 nm, in modes that hold 1.4% of the heat capacity. Half is carried by phonons that are faster than 0.97 km/s, and half by those that live longer than 1.6 ps. These medians follow whichever modes still carry the heat, so more scattering can raise them.", "By frequency, in steps of 20 cm⁻¹ from zero, the shares of the heat are 26, 40, 13, 7, 7 and 5%, with 2% above 120. By branch, counted from the lowest at each wavevector, the first 6 carry 15, 21, 27, 5, 5 and 1%, and the other 12 together 26%.", "These are the 8 modes with the largest shares of the heat on this mesh of 1,815 wavevectors, each with its number of equivalent wavevectors, its frequency, speed and lifetime, and their joint share: branch 3 at q = (1/11, 0, 0), ×6, 21 cm⁻¹, 2.9 km/s, 7.4 ps, 8.8%; branch 3 at q = (0, 1/11, 1/5), ×6, 25 cm⁻¹, 2.8 km/s, 6.0 ps, 5.3%; branch 3 at q = (0, 0, 1/5), ×2, 13 cm⁻¹, 2.9 km/s, 18 ps, 4.5%; branch 3 at q = (1/11, 0, 1/5), ×6, 25 cm⁻¹, 2.9 km/s, 5.0 ps, 4.5%; branch 2 at q = (1/11, 0, 0), ×6, 8 cm⁻¹, 1.1 km/s, 14 ps, 2.2%; branch 1 at q = (1/11, 0, 0), ×6, 7 cm⁻¹, 1.0 km/s, 12 ps, 1.7%; branch 4 at q = (1/11, 1/11, 1/5), ×12, 36 cm⁻¹, 2.2 km/s, 1.3 ps, 1.1%; branch 2 at q = (0, 1/11, 1/5), ×6, 8 cm⁻¹, 1.0 km/s, 8.5 ps, 1.0%. The modes nearest Γ also stand for the longer waves that the mesh misses, so their shares, and those of the lowest frequencies, depend on the mesh. The four-phonon rates are sampled at random, so the lifetime and share of a mode that is scattered mostly that way can be far off.", "It would be 17% higher without four-phonon scattering, the same with one isotope of each element, and the same by relaxation times, which treat every collision as resisting the flow. Tunnelling between modes gives 54% of it, or 0.21 W/(m K), which is left out of the shares of the heat above. Tunnelling isn't calculated again for any figure in grains, with one isotope or without four-phonon scattering. Our own correction for the longest sound waves, which phono3py's mesh samples poorly, gives 6% of the conductivity. In grains of 100 nm, whose walls scatter every phonon, it is 0.38 W/(m K), or 97% as much.", "At 300 K its phonons are strongly damped. Heat then also shifts their frequencies, which is left out, and can change the value by a third or more.", "A separate calculation of its harmonic spectrum, by frozen waves, found no imaginary mode at its own wavevectors."]}, "run_times": {"this_property": ["Drawing of randomly displaced supercells: 2 s on 4 vCPUs (AMD EPYC).", "r²SCAN single point, 180 runs: from 11 s (18 atoms, 60 k-points) to 43 s (30 atoms, 50 k-points) on 16 vCPUs, summing to 68 min.", "r²SCAN single point, 10 runs (18 atoms, 50 k-points): 26 to 37 s each on 4 vCPUs (AMD EPYC), summing to 5.3 min.", "phono3py and FourPhonon, phonon Boltzmann transport with three-phonon scattering and randomly sampled four-phonon processes, after a fit of force constants to given forces (6 atoms, 1,815 three-phonon q-points): 4.3 min on 16 vCPUs (AMD EPYC).", "Together these used 20 vCPU-hours."]}}